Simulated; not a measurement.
{"formula": "La2AuTe", "space_group": "Cmcm", "property": "orbital make-up of the electronic states", "method": {"name": "r²SCAN+rVV10, with Löwdin's projections of the states", "program": "our DFT code", "known_error": "In our tests on 61 crystals, our DFT code and VASP agreed within 0.05 eV on a centre and 1 point on a share nine times in ten, but another choice of orbitals often changes a share by 10 to 60% of itself, and typically moves a centre by 0.1 eV, or by 0.3 for an early metal's d and 0.7 for a metal's p."}, "notes": ["Our DFT code projects the states on free atoms' orbitals, made orthogonal by Löwdin's method, and our own script averages over energy, so counts and shares are approximate.", "A shell's centre is the mean energy of the middle 80% of its filled states, over all its element's atoms, and its marks are the means around their 10% and 90% points. Its count includes its share of the bonds, so a formally empty shell has one too.", "Energies are from the Fermi level, and states are counted down to −12 eV, or −17 for La 5d, Te 5s and Te 5p. A shell may have gaps between its marks, so its centre is a mean and needn't be a level. Weight in a distant band can pull a mark far out, and the centre too.", "Densities of states are of both spins, and are converged to about 5%, except beside narrow peaks and in dips. Those at the Fermi level are averaged over about 0.1 eV, so beside a steep edge they take in its tail.", "The rest of the states lies in shells that aren't named, such as most elements' outer s, or in no orbital, as between the atoms. Most metals' empty p shells aren't projected on, so their neighbours' counts and shares take in part of that weight.", "The d shell of La is wide enough to take in part of the neighbours' states, so its weight in the filled states and at the Fermi level can be too high.", "The f shell of La is empty in the free atom, so its count is mixed in from other states, and its weight in the filled states and at the Fermi level depends much on the projection.", "These states are calculated without spin–orbit coupling, which would split Au 5d and Te 5p."], "values": {"filled_shells": {"La 5d": {"electrons_per_atom": 2.2, "centre_eV": -2.49, "lower_mark_eV": null, "upper_mark_eV": -0.3}, "La 4f": {"electrons_per_atom": 0.2, "centre_eV": -2.26, "lower_mark_eV": -5.0, "upper_mark_eV": -0.1}, "Au 5d": {"electrons_per_atom": 9.5, "centre_eV": -4.94, "lower_mark_eV": -5.5, "upper_mark_eV": -4.2}, "Te 5s": {"electrons_per_atom": 1.6, "centre_eV": -12.05, "lower_mark_eV": -12.3, "upper_mark_eV": -11.8}, "Te 5p": {"electrons_per_atom": 4.3, "centre_eV": -3.79, "lower_mark_eV": -4.8, "upper_mark_eV": -2.9}}, "states_at_the_fermi_level_per_eV_per_atom": 0.76, "mean_states_per_eV_per_atom_in_ranges_from_the_fermi_level": {"−1.5 to 0 eV": 0.5, "−0.3 to 0 eV": 0.62, "0 to 0.3 eV": 0.82, "0 to 1.5 eV": 1.36}, "shares_at_the_fermi_level_percent": {"La 5d": 62, "La 4f": 9, "Te 5p": 4, "Au 5d": 2, "the rest": 22}, "states_at_the_fermi_level_per_eV_per_atom_of_its_element": {"La 5d": 0.95, "La 4f": 0.14, "Au 5d": 0.071, "Te 5s": 0.009, "Te 5p": 0.11}}, "structure": {"cell": {"a": 4.242, "b": 24.281, "c": 4.766}, "sites": [["La", "4c", 0, 0.0587, 0.25], ["La", "4c", 0, 0.3254, 0.25], ["Au", "4c", 0, 0.4576, 0.25], ["Te", "4c", 0, 0.1913, 0.25]], "relaxed_in": "r²SCAN+rVV10", "starting_structure": "a calculated one from the Alexandria database"}, "ground_state": {"method": "r²SCAN+rVV10", "program": "our DFT code", "energy_above_hull_meV_per_atom": 61, "magnetic_order": "none"}, "notes_on_the_results": {"notes": ["Part of La 5d lies far down, among the s bands, which pull its lower mark down to −6.3 eV, so that isn't given as a value.", "Within 1.5 eV of the Fermi level the density of states, per eV and atom and averaged over about 0.1 eV, is highest (5.25) at the upper end of that range. Within 1.5 eV of the Fermi level it is lowest (0.071) at the lower end of that range."]}, "run_times": {"this_property": ["Our DFT code, r²SCAN+rVV10 single point with density of states (8 atoms, 648 k-points, 3,584-point k-mesh for the density of states): 39 s on 16 vCPUs (AMD EPYC)."]}}